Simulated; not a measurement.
{"formula": "SrCaSeS", "space_group": "R3m", "property": "surface energy and band edges", "of": {"face": "(1 0 -1 7)", "terminations": ["half a plane of Se, with Ca at 0.54 Å beneath it as cut", "half a plane of Se, with Sr at 0.70 Å beneath it as cut"]}, "method": {"name": "r²SCAN+rVV10 on a slab, with HSE06 for the band edges that are marked so", "program": "dft", "known_error": "In our tests on ten faces, ionisation energies were on average 0.4 eV off in HSE06 and 0.8 in r²SCAN, and up to 1.1 and 1.7 too low (MgO), and seven faces' affinities 0.3 and 0.4 eV off on average, and up to 0.9 and 1.2; the surface energy is untested."}, "notes": ["The band edges are the crystal's own, and leave out the face's states in the gap, which either side may hold.", "The cut leaves half of one plane on each side, and a face that ends in a whole plane can have very different values.", "The cut breaks 5.4 Ca–Se (2.96 Å), 5.4 Sr–Se (3.07 Å), 2.2 Ca–S (2.90 Å) and 2.2 Sr–S (3.00 Å) bonds per nm², for the two new faces together.", "The slab's two sides differ, so its energy and stress are their means, and any pair of numbers is in the order of the terminations.", "The slab is bare and stoichiometric. A learned potential (PET-OMat) chose its cut and starting positions, from which r²SCAN+rVV10 relaxed it, with its middle held. A reconstruction may have been missed.", "The remaining notes are on the crystal's structure and ground state.", "The gap in r²SCAN+rVV10 is typically 20 to 30% too narrow, by our tests."], "values": {"mean_surface_energy_J_per_m2": 0.85, "ionisation_energy_eV": [5.29, 5.37], "electron_affinity_eV": [2.73, 2.81], "ionisation_energy_hse06_eV": [5.58, 5.65], "electron_affinity_hse06_eV": [2.49, 2.55], "filled_surface_states_above_valence_top_eV": 0.49, "mean_tensile_surface_stress_averaged_over_directions_N_per_m": 0.3, "outer_atoms_move_out_from_slab_middle_A": [{"Se": 0.06}, {"Se": 0.1}]}, "structure": {"cell": {"a": 4.212, "c": 20.676}, "sites": [["Sr", "3a", 0, 0, 0], ["Ca", "3a", 0, 0, 0.4944], ["Se", "3a", 0, 0, 0.2425], ["S", "3a", 0, 0, 0.7513]], "relaxed_in": "r²SCAN+rVV10", "starting_structure": "a calculated one from the Alexandria database", "slab": {"atoms": 80, "thickness_A": 23.0, "surface_cell": {"a": 8.42, "b": 11.15, "gamma": 100.9}}}, "ground_state": {"method": "r²SCAN+rVV10", "program": "dft", "energy_above_hull_meV_per_atom": 30, "magnetic_order": "none"}, "notes_on_the_results": {"notes": ["Another cut of this face gives 0.84 J/m², as the mean of its two sides."]}, "run_times": {"this_property": ["The learned potential PET-OMat, first guess at the structure, which DFT may not use (4 atoms): 9 s on 4 vCPUs (Intel Xeon).", "The learned potential PET-OMat, screening and relaxations of candidate slabs, 3 runs (at most 128 atoms): from 24 s (1 face) to 92 s (13 faces) on 16 vCPUs (AMD EPYC), summing to 2.5 min.", "r²SCAN+rVV10 single point, 14 runs (cell with vacuum): from 15 s (28 atoms, 15 k-points) to 63 s (80 atoms, 6 k-points) on 16 vCPUs (AMD EPYC), summing to 7.4 min.", "r²SCAN+rVV10 single point, 5 runs: from 5 s (4 atoms, 114 k-points) to 20 s (20 atoms, 15 k-points, cell with vacuum) on 4 vCPUs (AMD EPYC), summing to 49 s.", "r²SCAN+rVV10 relaxation in a fixed cell, 8 runs (cell with vacuum): from 14 s (20 atoms, 8 k-points, 4 steps) to 86 s (80 atoms, 4 k-points, 5 steps) on 16 vCPUs, summing to 5.6 min.", "r²SCAN+rVV10 single point with band energies, 4 runs (cell with vacuum): from 35 s (28 atoms, 15 k-points, bands at 26 k-points) to 3.9 min (80 atoms, 6 k-points, bands at 17 k-points) on 16 vCPUs (AMD EPYC), summing to 9.2 min.", "r²SCAN+rVV10 single point with band energies, 2 runs (4 atoms, bands at 1 k-point): 3 s (108 k-points) and 3 s (64 k-points) on 4 vCPUs (AMD EPYC).", "HSE06 single point, 5 runs: from 14 s (4 atoms, 108 k-points) to 2.5 min (56 atoms, 4 k-points, cell with vacuum) on 16 vCPUs (AMD EPYC), summing to 6.7 min.", "Together these used 8.5 vCPU-hours.", "These runs were for 4 cuts of its faces together."]}}